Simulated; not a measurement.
{"formula": "YBiO3", "space_group": "Pnma", "property": "vacancy", "of": {"defect": "O vacancy", "site": ["O", "4c", 0.4486, 0.25, 0.6484], "charge": 0}, "method": {"name": "r²SCAN supercell, relaxed in a fixed cell", "program": "dft", "known_error": "In 25 pure metals the vacancy's energy was 0.3 eV from the measured one on average and up to 1.1 eV off, and O's in twelve oxides 0.8 eV and up to 1.9; no alloy or metallic compound was checked, and of magnetic compounds only two oxides, whose O vacancies were 0.3 and 0.9 eV too high."}, "notes": ["It is in a supercell of 80 atoms that repeats every 11.5 Å.", "In the compound the chemical potential of O is at most its element's, and wherever it is lower, the vacancy costs less by as much.", "Only the neutral defect was calculated, though in a crystal with a gap a charged one may cost less.", "An element's sites are numbered in the order in which the structure lists them.", "The values leave out spin–orbit coupling.", "The remaining notes are on the crystal's structure and ground state.", "With spin–orbit coupling a gap in r²SCAN is usually too narrow, so it needn't be nearer the real one than the gap without."], "structure": {"cell": {"a": 6.233, "b": 8.395, "c": 5.755}, "sites": [["Y", "4a", 0, 0, 0], ["Bi", "4c", 0.0302, 0.25, 0.4875], ["O", "4c", 0.4486, 0.25, 0.6484], ["O", "8d", 0.1798, 0.567, 0.6638]], "relaxed_in": "r²SCAN", "starting_structure": "a calculated one from the Alexandria database"}, "values": {"formation_energy_with_its_atom_put_in_its_element_eV": 4.48, "the_same_with_no_atom_moved_eV": 5.0, "element_as": "O₂ molecules", "change_of_net_moment_muB": 0.0}, "ground_state": {"method": "r²SCAN", "program": "dft", "energy_above_hull_meV_per_atom": 53, "magnetic_order": "none"}, "notes_on_the_results": {"notes": ["Of the sites that DFT relaxed, the cheapest is O1.", "Relaxing moves the nearest atoms: 1 Bi by 0.15 Å inwards; 2 Y by 0.14 Å outwards.", "The crystal's gap in r²SCAN is 3.35 eV, and the vacancy leaves 2.0 electrons in it, about 1.3 eV above the valence band.", "A learned potential (PET-OMat) gave DFT its first guesses, and found no other low minimum by pushing the atoms around this vacancy. Also relaxed: O2, 0.27 eV higher (its largest move is Bi's 0.34 Å and its highest filled level lies about 1.3 eV above the valence band).", "The remaining notes are on the crystal's structure and ground state.", "Without spin–orbit coupling, a wide gap in r²SCAN of an oxide of Bi is typically within about 10% of the measured edge of absorption."]}, "run_times": {"this_property": ["The learned potential PET-OMat, relaxations of a supercell with a vacancy (79 atoms, 2 defect positions): 28 s on 16 vCPUs (Intel Xeon).", "r²SCAN relaxation in a fixed cell, 5 runs (8 k-points): from 49 s (80 atoms, 6 steps) to 2.1 min (79 atoms, 9 steps) on 16 vCPUs (Intel Xeon), summing to 7.0 min.", "r²SCAN single point, 11 runs (79 atoms): from 22 s (8 k-points) to 2.0 min (8 k-points, spin-polarised) on 16 vCPUs (Intel Xeon), summing to 13 min.", "r²SCAN single point, 2 runs (20 atoms): 11 s (32 k-points) and 21 s (64 k-points) on 4 vCPUs (Intel Xeon).", "Together these used 5.4 vCPU-hours.", "Its runs, timed or not, include those on the perfect crystal, but not any shared ones behind its element's energy."]}}